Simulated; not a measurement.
{"material": "amorphous Hf₆₅Al₂₀Si₁₅ oxynitride with 50% N", "nominal_atomic_percent": {"Al": 7.94, "Hf": 25.79, "N": 30.16, "O": 30.16, "Si": 5.95}, "how_its_cells_were_made": "The learned potential PET-MAD-S 1.6 cooled 6 melts of about 99 atoms (starting temperature 4400 to 4500 K) at 96 to 98 K/ps, with its pressure corrected to DFT's, to 45% of their starting temperature, and then to 300 K in a few ps. VASP, in r²SCAN+rVV10 without spin, then relaxed each glass's atoms and volume at 0 K. Springs kept the hot anions from pairing. So fast a quench leaves more disorder than a real glass has, and the composition may really crystallise or unmix.", "cell": "Number 1 of 6. One cell's values scatter about the glass's.", "atoms_in_the_cell": {"Al": 8, "Hf": 26, "N": 30, "O": 31, "Si": 6}, "structure": {"method": "A learned potential's quench, last relaxed in r²SCAN+rVV10 by our DFT code.", "cubic_cell_side_angstrom": 10.74, "positions_angstrom": {"Al": [[2.88, 4.61, 4.73], [3.28, 3.38, 7.95], [7.9, 3.62, 5.42], [8.89, 3.92, 10.55], [7.29, 5.61, 9.26], [9.35, 1.24, 10.57], [5.77, 2.36, 3.39], [9.6, 2.37, 7.98]], "Hf": [[2.36, 1.62, 3.69], [6.2, 2.84, 8.0], [3.83, 5.79, 9.63], [6.43, 2.48, 0.34], [1.26, 9.8, 6.9], [2.43, 6.34, 1.72], [0.46, 5.06, 9.22], [0.19, 10.12, 1.73], [4.18, 0.36, 9.21], [7.3, 10.56, 8.2], [0.44, 4.18, 6.0], [5.82, 8.21, 6.97], [3.35, 9.42, 1.54], [9.25, 7.16, 7.43], [5.6, 8.3, 10.27], [4.49, 0.63, 5.94], [1.61, 2.43, 10.67], [0.25, 4.0, 2.9], [6.56, 9.92, 2.4], [8.59, 1.49, 2.77], [4.68, 7.59, 3.91], [0.99, 7.64, 4.2], [10.01, 6.49, 1.01], [1.3, 8.22, 9.78], [2.92, 6.71, 6.75], [8.63, 9.18, 4.94]], "N": [[5.47, 9.5, 8.54], [10.73, 2.27, 6.56], [0.62, 6.04, 2.76], [4.33, 1.82, 4.29], [2.03, 8.32, 5.92], [9.06, 5.84, 9.93], [7.15, 3.81, 9.66], [1.89, 0.56, 5.42], [10.45, 1.47, 3.63], [9.57, 7.25, 5.3], [3.58, 7.71, 0.14], [8.34, 2.4, 0.85], [7.32, 8.23, 1.18], [6.1, 1.29, 9.48], [3.94, 1.69, 7.66], [4.94, 6.56, 5.73], [10.48, 5.51, 7.39], [3.67, 5.36, 3.33], [2.25, 3.94, 9.35], [10.29, 3.11, 9.56], [8.76, 10.6, 1.21], [1.59, 3.4, 4.4], [7.8, 9.03, 6.81], [10.15, 8.5, 0.39], [7.18, 6.29, 7.47], [6.95, 8.27, 3.88], [9.61, 4.38, 4.6], [1.07, 6.33, 0.08], [5.76, 6.42, 2.45], [2.69, 7.96, 2.95]], "O": [[5.61, 3.62, 2.11], [7.81, 9.17, 9.67], [2.9, 4.42, 6.56], [0.25, 0.97, 0.36], [10.43, 9.04, 3.42], [4.75, 9.54, 3.08], [4.78, 9.36, 5.7], [4.43, 7.15, 8.17], [4.76, 4.25, 8.51], [8.17, 3.02, 7.1], [7.43, 5.46, 4.94], [3.92, 5.04, 0.81], [3.21, 1.28, 10.67], [1.67, 9.54, 0.45], [1.7, 5.93, 5.22], [5.92, 6.31, 10.11], [2.07, 0.07, 2.45], [1.7, 3.06, 1.78], [10.73, 8.49, 8.14], [9.82, 4.39, 1.3], [6.36, 0.99, 6.7], [8.6, 6.37, 2.82], [8.98, 0.88, 8.84], [10.17, 10.44, 5.86], [5.15, 9.96, 0.61], [7.4, 2.67, 4.04], [6.08, 3.96, 6.14], [7.83, 10.71, 3.85], [6.3, 1.22, 2.14], [2.39, 9.85, 8.56], [2.08, 6.56, 8.56]], "Si": [[4.85, 5.05, 2.18], [7.19, 7.23, 2.56], [6.28, 5.58, 6.18], [0.18, 1.1, 5.31], [8.95, 5.95, 4.43], [8.57, 9.11, 0.37]]}}, "density": {"method": "The volume that VASP's r²SCAN+rVV10 gave after the learned potential's quench.", "known_error": "It was 4% from the measured density (root mean square) in 45 oxide glasses and dense films.", "g_per_cm3": 7.96}, "thermal_conductivity": {"method": "Calculated by the harmonic theory of Allen and Feldman, in r²SCAN+rVV10 without spin, by our plane-wave PAW DFT code. That relaxed the cell's atoms again at its volume, to 0.003 eV/Å, and found its force constants by perturbation theory, at 500 eV and Γ. They were interpolated to 4×4×4 wavevectors, with the long-ranged forces of the Born charges. A mode's diffusivity sums its couplings to the others by the heat flux, and we gave that sum's delta function a Gaussian's standard deviation of 1.3 meV, which is four spacings of the lower half of the modes. The modes have Bose–Einstein statistics, and the structure is frozen at every temperature. Anharmonicity, the long free paths of sound waves, any electrons' heat and a film's interfaces are left out.", "known_error": "It usually reads low, and it failed its check on films. For about 55 bulk oxide glasses at room temperature, it gave a median 0.8 of the measured value, and 0.65 to 1.1 for eight in ten. About a quarter of those were measured as diffusivities, which we multiplied by our own heat capacities. For 19 oxide and nitride films the median was 0.8 too, but that range was 0.5 to 1.6, and it predicted the changes between one laboratory's films no better than assuming none. In–Zn and In–Ga–Zn oxides read 0.45 to 0.75, and no oxide of Hf or Zr could be checked. Other temperatures are nearly unchecked, and the cold values can be much lower still, as Si₃N₄'s was at 100 K.", "at_300_k_w_per_m_k": 0.732, "along_x_y_and_z_at_300_k_w_per_m_k": [0.666, 0.741, 0.789], "by_temperature_w_per_m_k": {"100 K": 0.331, "150 K": 0.466, "200 K": 0.579, "250 K": 0.666, "300 K": 0.732, "400 K": 0.818, "500 K": 0.868, "600 K": 0.898}}, "dielectric_response": {"method": "Perturbation theory in r²SCAN+rVV10 by our DFT code, on a shifted 2×2×2 mesh, with the ions' part from the harmonic modes at Γ. One soft mode can dominate that part in a cell.", "known_error": "These weren't themselves checked against measurements. In 356 oxide cells both constants were a median 2% above those of a method in VASP, whose static constant erred by about 25% against measured oxides. That one was 1.6 to 1.8 times too high for five of nine films with much La or Zr, and only 0.4 to 0.6 of the four highest measured constants, those of Nb₂O₅, SrTa₂O₆, LaLuO₃ and a bismuth borate.", "electronic_dielectric_constant": 5.09, "static_dielectric_constant": 20.1, "mean_born_charges_e": {"Al": 2.9, "Hf": 4.72, "N": -2.96, "O": -2.49, "Si": 3.38}}, "run_times": ["r²SCAN+rVV10 relaxation, perturbation theory with a field and Allen–Feldman sums in our DFT code (101 atoms): 706 s on 16 vCPUs (AMD EPYC)."]}